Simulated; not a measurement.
{"what": "Modifying a surface, as before an etch: added O, on Ge(110), with one H on each top Ge atom", "coverage": "2 O atoms in the cell, which is 1.5 per nm², or 1/3 for each (1×1) cell of the unreconstructed face", "series": "The coverage changes, through 1, 2, 6, 12, 24 and 36 in the cell.", "method": "Plane-wave PAW DFT in our DFT code, with a smooth cutoff centred on 570 eV, a Γ-centred 3×3 mesh, a dipole correction, and Gaussian smearing of 0.02 eV, extrapolated to zero. Slabs and gases were relaxed in r²SCAN+rVV10. RPBE, rev-vdW-DF2 and HSE06 are single points on the r²SCAN+rVV10 structures and lattice, and of those only rev-vdW-DF2 has dispersion. The cell keeps the untreated lattice, so a modified layer can be strained. Energies have no zero-point, thermal or spin–orbit terms, and none is a barrier. Each slab's energy had a search for lower electronic states, spin-polarised ones included (a lighter one in HSE06). Each gas is the lowest of a few shapes, in each functional's own lowest spin, which needn't be the measured ground state.", "starting_surface": "Ge₆₀H₂₄, over 135.8 Å². The slab was cut from the bulk crystal, with 5 atomic layers and an H-capped back. The lowest layer and its H are held.", "search": "Basin hopping with short anneals, on the learned potentials PET-MAD-XS and PET-MAD-S (1.6), which have no spin, tried 4,393 structures, with the added atoms on the surface, in its bonds and beneath it. The surface's own atoms could move, but none was added or lost. A structure didn't count if a molecule had come off, if two like added atoms had bonded, if one lay among the held atoms, or if it stood over 6 Å above the starting top. DFT calculated 14 of them and relaxed 7, with PET-MAD-S choosing the optimiser's steps. The lowest in this cell needn't be the real surface's form, nor one that it can reach.", "known_errors": "This kind's check against measurements passed for structures, and missed for energies and levels. In r²SCAN+rVV10, 25 bond lengths of adatoms on metals, Si and Ge were off by a mean 1.3% (0.03 Å), and the commonest site was right in all 30 layers, though for I on Ni(100) the lowest structure was a rebuilt one, and not the measured overlayer. It overbound H, O, Cl and I on metals by a mean 12% of the bond to the free atom (0.41 eV in 14 cases, against a mark of 8%), and by 28% in the four with a halogen. On those 14, rev-vdW-DF2 erred by 12% and RPBE by 5%. They take the lowest calculated coverage, which can be below the measured one. In r²SCAN+rVV10, eight changes of a work function, ionisation energy or electron affinity were off by a mean 38% (0.51 eV, against a mark of 25%), and 11 of 12 measured signs were right. The largest error was 87% (2.6 eV), for O on diamond, where the search found a rebuilt layer that the real surface needn't have. No binding energy was checked on a semiconductor. Against nine measured enthalpies of reactions among main-group gases, the bare electronic energies were off by a mean 2% (0.16 eV) in r²SCAN+rVV10, 8% in RPBE, 5% in rev-vdW-DF2 and 2% in HSE06. Against four of tungsten's fluorides, which also lack spin–orbit coupling, r²SCAN+rVV10 overbound by a mean 7% (0.9 eV). Removal energies haven't been checked against measurements, and aren't etch rates. They can jump by several eV between coverages, with how well the hole heals. Of about 1,600 whose remaining atoms another calculation also reached, a fifth were over 10% lower with the rest in its lowest known form. RPBE's removal energies can be far below the others'. In one test each on Si, TiN and HfO₂, relaxing the slabs in RPBE at its own volume raised them by 1, 5 and 19% (up to 0.65 eV), which closed under a fifth of that difference. A second search, twice as hard and from another seed, ended over 0.05 eV a cell above or below the first in 3 of 78 plain overlayers, and in 33 of 76 rebuilt layers. Those 33 differed by a median 3% of the mean reaction energy (0.04 eV), and four by over 10%. On the same structures and one k-point, VASP differed from our DFT code by a mean 0.7% in both 173 reaction energies (0.01 eV) and 100 removal energies (0.03 eV).", "lowest_structure_in_r²SCAN+rVV10": "The added atoms lie on the surface, and break none of its back bonds.", "reaction_energies_eV (negative is downhill)": [{"reaction": "1/2 O₂(g) → O(surface)", "mean_from_the_starting_surface": {"r²SCAN+rVV10": -2.65, "RPBE": -2.34, "rev-vdW-DF2": -2.62, "HSE06": -2.55}, "methods_on_its_sign": "they agree", "mean_from_1_to_2_in_the_cell": {"r²SCAN+rVV10": -2.74, "RPBE": -2.41, "rev-vdW-DF2": -2.71, "HSE06": -2.64}}, {"reaction": "O(g) → O(surface)", "mean_from_the_starting_surface": {"r²SCAN+rVV10": -5.48, "RPBE": -5.24, "rev-vdW-DF2": -5.7, "HSE06": -5.26}, "methods_on_its_sign": "they agree"}, {"reaction": "H₂O(g) → O(surface) + H₂(g)", "mean_from_the_starting_surface": {"r²SCAN+rVV10": -0.16, "RPBE": 0.02, "rev-vdW-DF2": -0.19, "HSE06": 0.07}, "methods_on_its_sign": "they disagree, though the two with dispersion agree"}], "taking_off_an_atom": {"about": "The energy to take one atom of the surface into the gas, alone or with ligands from within 5 Å. PET-MAD-S ranked up to 12 unlike atoms that have enough within that reach, mostly with only their own and the nearest others, and DFT relaxed what the easiest of those left behind. That had no further search, so each value is an upper bound on its reaction's energy in this cell. A lone atom was taken from a modified site. Bonds and moves are net changes, since a like atom can drop into the hole. Only these products were tried.", "from_this_surface": [{"leaves_as": "Ge(g)", "its_unpaired_electrons_in_r²SCAN+rVV10": 2, "energy_eV": {"r²SCAN+rVV10": 5.81, "RPBE": 4.88, "rev-vdW-DF2": 5.23, "HSE06": 5.56}, "methods_on_the_sign": "they agree", "bonds_cut": {"Ge–Ge": 3, "Ge–O": 1}, "net_bonds_gained_by_the_rest": {"Ge–O": 2}, "atoms_tried": 2, "largest_move_of_the_rest_Å": 2.22}, {"leaves_as": "GeO(g)", "its_unpaired_electrons_in_r²SCAN+rVV10": 0, "energy_eV": {"r²SCAN+rVV10": 3.73, "RPBE": 2.48, "rev-vdW-DF2": 3.04, "HSE06": 3.48}, "methods_on_the_sign": "they agree", "bonds_cut": {"Ge–Ge": 3, "Ge–H": 1, "Ge–O": 1, "O–H": 1}, "net_bonds_gained_by_the_rest": {"Ge–Ge": 1, "Ge–H": 2}, "its_ligands": "It had none of its 1 ligand, and took 1 from other atoms.", "atoms_tried": 12, "largest_move_of_the_rest_Å": 2.04}], "from_the_starting_surface": [{"leaves_as": "GeH(g)", "its_unpaired_electrons_in_r²SCAN+rVV10": 1, "energy_eV": {"r²SCAN+rVV10": 5.27, "RPBE": 4.0, "rev-vdW-DF2": 4.51, "HSE06": 5.09}, "methods_on_the_sign": "they agree", "bonds_cut": {"Ge–Ge": 3}, "net_bonds_gained_by_the_rest": {"Ge–Ge": 2}, "its_ligands": "It had 1 of its 1 ligand already.", "atoms_tried": 2, "largest_move_of_the_rest_Å": 1.29, "doubts": ["Some of these results are doubtful; see the notes after them."], "notes_on_the_results": {"doubts": ["It has little or no gap in r²SCAN+rVV10, and the mesh was chosen for a slab with one."]}}]}, "the_modified_layer": {"about": "All in r²SCAN+rVV10, as means over each group. For the surface's own atoms, two numbers are the values before and after the modification. Bonds are judged by distance. A back bond joins two of the starting surface's atoms, other than H and terminal groups, and counts as broken once it's 25% longer or another atom has gone into it. ICOHP (more negative for a stronger covalent bond, and not a bond energy) and the bond order ICOBI come from our DFT code's own, still provisional projection, and compare only between bonds of the same elements. Bader's charges are left out where their basins are in doubt. Löwdin's depend on the projection, and show only trends.", "added_atoms": [{"atoms": "2 O, bonded to 1 Ge and 1 H", "height_over_those_Å": 0.67, "Bader_charge_e": -1.22, "Löwdin_charge_e": -0.72, "O–Ge": {"length_Å": 1.807, "ICOHP_eV": -6.92, "ICOBI": 0.8}, "O–H": {"length_Å": 0.971, "ICOHP_eV": -9.3, "ICOBI": 0.79}}], "lowest_and_highest_added_atom_over_the_starting_top_Å": [0.13, 0.21], "mean_distance_to_the_nearest_like_added_atom_Å": {"O": 2.87}, "the_surface's_atoms": [{"atoms": "2 Ge, bonded to 1 O of the added atoms", "rise_Å": -0.02, "Bader_charge_e": [0.31, 0.65], "change_of_Löwdin_charge_e": 0.42, "back_bonds_an_atom": {"before": 3.0, "kept": 3.0}, "kept_back_bonds": {"to": "Ge", "length_Å": [2.433, 2.439], "ICOHP_eV": [-5.32, -5.33], "ICOBI": [0.921, 0.877]}}], "broken_back_bonds_in_the_cell": 0}, "levels_eV": {"about": "The edges are the highest filled and lowest empty levels on the mesh, from the vacuum over the top face. The whole slab's are often states of its untreated back, so the upper half's take only levels with a third or more of their weight above about the starting slab's middle, and can jump by 1 eV or more as a level crosses that share. They are a thin slab's, which may be surface states, and aren't the bulk's ionisation energy or electron affinity.", "edges": {"r²SCAN+rVV10": {"before": {"whole_slab": [-4.43, -3.41], "upper_half": [-4.43, -3.41]}, "after": {"whole_slab": [-4.69, -3.66], "upper_half": [-4.69, -3.66]}}, "HSE06": {"before": {"whole_slab": [-4.59, -3.19], "upper_half": [-4.59, -3.19]}, "after": {"whole_slab": [-4.87, -3.45], "upper_half": [-4.87, -3.45]}}}, "rise_of_the_vacuum_level_over_the_held_atoms'_potential": {"r²SCAN+rVV10": 0.27, "RPBE": 0.25, "rev-vdW-DF2": 0.26, "HSE06": 0.29}}, "other_structures": {"others_that_r²SCAN+rVV10_relaxed_to_within_0.01_to_0.2_eV_a_cell": 3, "some_with_other_sites_or_bonds (which needn't be the next lowest)": [{"r²SCAN+rVV10_energy_above_this_one_eV_a_cell": 0.52, "added_atoms": "1 O bonded to 1 Ge and 1 H; 1 O bonded to 2 Ge, with at least one of those over 0.6 Å above it. Broken bonds of the surface's own: 1."}]}, "structure": {"about": "Relaxed in r²SCAN+rVV10, in Cartesian Å, and without its 48 deepest atoms.", "cell": [[12.0, 0.0, 0.0], [0.0, 11.313, 0.0], [0.0, 0.0, 30.0]], "added": ["O 2.11 6.03 12.66", "O 0.16 3.93 12.58"], "others": ["H 11.31 4.34 12.78", "H 1.45 5.31 12.65", "H 10.01 0.56 12.46", "H 1.99 0.55 12.46", "H 11.97 9.35 12.46", "H 4.01 9.36 12.46", "H 4.02 3.72 12.46", "H 6.02 6.18 12.45", "H 6.01 0.54 12.45", "H 8.01 9.35 12.45", "H 7.99 3.72 12.44", "H 9.98 6.18 12.43", "Ge 4.00 8.46 11.21", "Ge 12.00 8.46 11.21", "Ge 4.01 2.83 11.21", "Ge 2.03 1.44 11.21", "Ge 10.00 1.44 11.21", "Ge 2.01 7.06 11.20", "Ge 6.00 7.08 11.20", "Ge 6.00 1.43 11.19", "Ge 7.99 8.46 11.19", "Ge 7.99 2.82 11.19", "Ge 10.00 7.08 11.18", "Ge 0.02 2.81 11.14", "Ge 4.00 9.89 9.24", "Ge 0.00 9.90 9.23", "Ge 2.00 11.31 9.23", "Ge 10.00 0.00 9.23", "Ge 8.00 9.90 9.23", "Ge 6.00 11.31 9.22", "Ge 4.00 4.24 9.22", "Ge 6.00 5.66 9.22", "Ge 8.00 4.24 9.21", "Ge 10.00 5.65 9.21", "Ge 2.00 5.66 9.20", "Ge 0.00 4.25 9.17"]}, "run_times": ["r²SCAN+rVV10 relaxation of the starting surface in our DFT code, with other functionals' single points (84 atoms): 1,181 s on 16 vCPUs (AMD EPYC).", "r²SCAN+rVV10 relaxations of a gas in our DFT code, with other functionals' single points, 7 runs (1 to 3 atoms): 29 to 800 s each on 8 vCPUs (AMD EPYC).", "relaxations with the treatment undone, on the learned potential PET-MAD-S (1.6): 32 s on 16 vCPUs (AMD EPYC).", "r²SCAN+rVV10 relaxations of the surfaces that products leave behind, in our DFT code, with other functionals' single points (82 atoms): 1,580 s on 16 vCPUs (AMD EPYC).", "HSE06 single points in our DFT code, from r²SCAN+rVV10's states, 2 runs (84 to 86 atoms): 108 to 160 s each on one H100.", "a look for atoms to remove, on the learned potential PET-MAD-S (1.6): 17 s on 16 vCPUs (Intel Xeon).", "basin hopping on the learned potentials PET-MAD-XS and PET-MAD-S (1.6), 2 runs (86 atoms): 658 to 824 s each on 16 vCPUs (AMD EPYC, Intel Xeon).", "r²SCAN+rVV10 relaxations of a coverage's candidates in our DFT code, with other functionals' single points (86 atoms): 3,095 s on 16 vCPUs (AMD EPYC).", "r²SCAN+rVV10 relaxations of the surfaces that products leave behind, in our DFT code, with other functionals' single points (85 atoms): 3,152 s on 32 vCPUs (Intel Xeon)."]}